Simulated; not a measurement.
{"formula": "Pt5Zn4Ga", "space_group": "P4/mmm", "property": "relaxed structure and formation energy", "method": {"name": "r²SCAN", "program": "our DFT code", "known_error": "On alloys and other crystals with few anions or none in our tests, it missed measured formation enthalpies by 0.05 eV per atom and volumes by 1.5% on average. Its competing phases and elements may have used any of our builds. Put on one zero, their energies agreed within 0.13 meV per atom in nine of ten, but about one magnetic run in fifty ended in another state."}, "notes": ["A learned potential took the relaxation's first steps, and DFT finished it. No distortion of lower symmetry was looked for, except any that an order of spins or orbitals brings, so the crystal may be unstable against one.", "The values with spin–orbit coupling rest on a further run, with no atom moved. All the others leave it out. In our tests on six compounds, our DFT code and VASP differed by 0.01 eV per atom on average in the coupling's effect on the formation energy.", "The hull is built from a list of measured and predicted phases of these elements, in the same method. Most of those were relaxed by a learned potential and then loosely by DFT, which in a few left the potential's cell as it was.", "In our tests the cohesive energies of 22 transition metals missed by 0.4 eV per atom on average, and a compound carries its elements' errors in proportion.", "The states at the Fermi level are averaged over about 0.1 eV.", "A label such as Pt1 counts that element's sites, in the structure's order.", "The formation energy is relative to fcc Pt, hcp Zn and α-Ga.", "Our list of phases has no other structure of this formula, so none was compared."], "values": {"formation_energy_eV_per_atom": -0.62, "energy_above_hull_meV_per_atom": 27, "cohesive_energy_eV_per_atom": 4.33, "band_gap_eV": 0.0, "states_at_fermi_level_per_eV_per_atom": 0.21, "unenhanced_sommerfeld_coefficient_mJ_per_K2_per_mol_of_atoms": 0.51, "density_g_per_cm3": 15.2, "volume_Å3_per_atom": 14.27, "magnetic_order": "none", "formation_energy_with_spin_orbit_eV_per_atom": -0.587, "band_gap_with_spin_orbit_eV": 0.0, "states_at_fermi_level_with_spin_orbit_per_eV_per_atom": 0.22, "dimensions_of_bonding": 3, "is_polar": false, "nearest_neighbours_Å": {"Pt–Zn": 2.65, "Pt–Ga": 2.66}, "neighbours": {"Pt1": "8 Zn at 2.66 Å and 4 Pt at 2.84 Å [cuboctahedron]", "Pt2": "8 Zn (4 at 2.65 and 4 at 2.67 Å) and 4 Pt at 2.84 Å [cuboctahedron]", "Pt3": "4 Ga at 2.66 Å, 4 Zn at 2.73 Å and 4 Pt at 2.84 Å [cuboctahedron]", "Zn1": "8 Pt (4 at 2.66 and 4 at 2.67 Å) and 4 Zn at 2.84 Å [cuboctahedron]", "Zn2": "8 Pt (4 at 2.65 and 4 at 2.73 Å) and 4 Zn at 2.84 Å [cuboctahedron]", "Ga": "8 Pt at 2.66 Å and 4 Ga at 2.84 Å [cuboctahedron]"}, "shortest_distances_of_other_pairs_Å": {"Zn–Ga": 3.58}, "lowest_mixture_of_other_formulas": [{"formula": "PtZn", "space_group": "P4/mmm", "share_of_atoms": 0.8, "formation_energy_eV_per_atom": -0.632, "structure_is_from": "the Materials Project"}, {"formula": "PtGa", "space_group": "P6_3/mmc", "share_of_atoms": 0.2, "formation_energy_eV_per_atom": -0.708, "structure_is_from": "Alexandria"}], "energy_above_that_mixture_meV_per_atom": 27}, "structure": {"cell": {"a": 2.844, "c": 17.642}, "sites": [["Pt", "1a", 0, 0, 0], ["Pt", "2g", 0, 0, 0.1986], ["Pt", "2g", 0, 0, 0.4017], ["Zn", "2h", 0.5, 0.5, 0.099], ["Zn", "2h", 0.5, 0.5, 0.2968], ["Ga", "1d", 0.5, 0.5, 0.5]], "relaxed_in": "r²SCAN", "before_relaxation": {"source": "a calculated one from the Alexandria database", "space_group": "P4/mmm", "cell": {"a": 2.871, "c": 17.885}, "sites": [["Pt", "1a", 0, 0, 0], ["Pt", "2g", 0, 0, 0.1989], ["Pt", "2g", 0, 0, 0.4022], ["Zn", "2h", 0.5, 0.5, 0.0993], ["Zn", "2h", 0.5, 0.5, 0.2974], ["Ga", "1d", 0.5, 0.5, 0.5]]}}, "notes_on_the_results": {"notes": ["No lower state came from starting with parallel spins."]}, "run_times": {"relaxation_and_ground_state": ["The learned potential PET-MAD, first guess at the structure, which DFT may not use (10 atoms): 11 s on 4 vCPUs (AMD EPYC).", "Our DFT code, r²SCAN single point, 5 runs (10 atoms): from 10 s (242 k-points, light settings) to 16 s (576 k-points) on 4 vCPUs (AMD EPYC), summing to 62 s.", "Our DFT code, r²SCAN relaxation (10 atoms, 324 k-points, 6 steps): 11 s on 16 vCPUs (AMD EPYC).", "Our DFT code, r²SCAN single point with band energies (10 atoms, 392 k-points, bands at 175 k-points): 12 s on 16 vCPUs (AMD EPYC).", "Our DFT code, r²SCAN single point with density of states (10 atoms, 162 k-points, 1,296-point k-mesh for the density of states): 19 s on 4 vCPUs (AMD EPYC).", "Our DFT code, r²SCAN+SOC single point with density of states (10 atoms, 162 k-points, 1,296-point k-mesh for the density of states): 22 s on 16 vCPUs (AMD EPYC).", "Together these used 18 vCPU-minutes."]}}